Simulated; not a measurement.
{"fragment": "SiH2I2", "formula": "SiH2I2", "covered_by": "I*, 6 in the cell, or 5.1 a nm²", "face": "CoSi(100)", "about": "Part of a network of reactions for the thermal atomic layer deposition of CoSi on itself. The slab was cut from the crystal at rev-vdW-DF2's lattice (a = 4.419 Å), and is 7.5 Å thick, with its lowest 50% of atoms held and Co and Si outermost. In rev-vdW-DF2 it had the lowest surface energy, by only 1 to 3%, of 29 endings of 6 low-index faces that aren't polar, each in its smallest cell, at chemical potentials midway between those of the film's equilibria with its two neighbouring solids. In rev-vdW-DF2's tests of this slab with Cl, CO and an adatom, a finer k-mesh than the energies' moved an energy of adsorption by up to 0.008 eV (0.5%), a wider cell (where the site was the same) by 0.005 eV (0.3%), and more held layers by 0.01 eV (0.7%), where the percentages are of those energies' mean size. The clean slab has no moment in rev-vdW-DF2, but r²SCAN+rVV10 has a magnetic state that is 20 meV an atom lower, which isn't used.", "method": "Plane-wave PAW DFT in our DFT code. rev-vdW-DF2 made the structures and vibrations, from starts that learned potentials proposed, and r²SCAN+rVV10, optB88-vdW and RPBE are single points on those structures. optB88-vdW is close kin to rev-vdW-DF2, so their agreement shows little. RPBE has no dispersion, so it binds large fragments too weakly, to the slab and to each other. A star marks what is adsorbed. Energies are electronic, with no zero-point energy unless they say so. PET-MAD ran with D3 dispersion. The slab is Co48Si48, with its lowest 48 atoms held, in a cell of 1.17 nm² by 27.5 Å, with a dipole correction. Its k-mesh is 2×2 shifted for structures and 3×3 for energies, which are extrapolated from a Gaussian smearing of 0.2 eV. Each energy had a search for lower electronic states. rev-vdW-DF2's also tested for a magnet, and the other methods have spin only where it found one. In a bond or a structure the slab's atoms are marked (s) and the layer's (l), and z is from the slab's highest atom under the layer alone. Atoms count as bonded within 1.22 times the sum of their covalent radii plus 0.1 Å, and hollows of different stacking aren't told apart. Wavenumbers are with the slab held still, so by the reduced mass the stretch of a bond to one of its atoms is too low, by up to about half where that atom is much the lighter. The layer is held still too, so the stretch of a heavy atom's bond to one of its light atoms can be several times too low. The layer's copies are spectators, and whatever the equation names is added to them. Every structure has that same count, which stay whole on the slab but are arranged anew, and its energy is taken against the layer alone, as its own search arranged it, which needn't be the lowest way. What is added can squeeze the spectators into the rest of a small cell, which can cost more than on a wide face at this coverage. Only a metal atom that is added, bare or in a complex, may bond to spectators, and not if one of its ligands is their like. Any other bond to one counts as another species, and so as another step. Whether such a layer would form, or last at a process's temperature, isn't tested here.", "the_layer_alone_in_rev-vdW-DF2": {"copies_by_their_bonds": {"I to 1 Co and 1 Si": 6}}, "known_errors": ["Against 9 binding energies of H, O and small molecules on Ru, Rh and Ir, derived from measurements, the mean absolute error was 0.33 eV (29% of the mean size) in rev-vdW-DF2, 0.49 (43%) in r²SCAN+rVV10, 0.33 (29%) in optB88-vdW and 0.29 (25%) in RPBE. In rev-vdW-DF2, all of them were too strong. RPBE's error is mostly that of NH₃ and two alkanes, which it binds too weakly or not at all. In rev-vdW-DF2, 7 differences between them of over 0.2 eV (0.61 on average) were 25% off, and 100% had the right sign. So rev-vdW-DF2 missed our pass mark (0.2 eV and 25%, with differences under 50% off and 85% right in sign). Trends between faces are barely tested. No measured case had a halogen, a precursor or a large ligand, or was on Mo or a compound.", "That check is of clean faces. Among spectators only two values were checked, water's binding among O on Ru and CO's barrier to burning among O on Rh (with 0.44 of a layer, against the measured 0.5), and the mean absolute error was 0.18 eV (20% of the mean size) in rev-vdW-DF2, 0.33 (37%) in r²SCAN+rVV10, 0.18 (21%) in optB88-vdW and 0.27 (30%) in RPBE. These are too few for a pass.", "A lower arrangement may exist. A fragment that is no step's reactant has seldom had such a start.", "Of 161 random states and tops on covered faces, a search twice as long from another seed found one lower by over 0.1 eV for 29 (18%), by 1.12 eV at most, and only a higher one for 25. It found one for 1 of the 2 that had none.", "In 14 random cases with no spin in the narrower cells, VASP's r²SCAN+rVV10 gave the saddles' heights over their two ends within 0.008 eV of this program's on average (1.0% of their mean size), and 0.04 eV at worst."], "search": "The learned potential PET-MAD relaxed 56 starts, and then 32 changes to the lowest. The starts brought the free molecule down onto the layer or into a hole in it, or took its poses from the clean face, so a lower form may lie behind a barrier. Some were set aside, as it broke up (9 starts). Another learned potential relaxed the lowest again. DFT relaxed 5 of the proposed structures.", "reaction": "SiH2I2(g) → SiH2I2*", "its_energy_eV": {"covered": {"rev-vdW-DF2": -0.38, "r²SCAN+rVV10": -0.43, "optB88-vdW": -0.5, "RPBE": 0.24, "range": "0.74 eV, 191% of their mean size (0.12 eV without RPBE)", "signs": "differ, but only by RPBE's"}, "clean": {"rev-vdW-DF2": -2.5, "r²SCAN+rVV10": -2.73, "optB88-vdW": -2.39, "RPBE": -1.22}}, "rise_from_the_clean_face_eV": {"rev-vdW-DF2": 2.12, "r²SCAN+rVV10": 2.31, "optB88-vdW": 1.89, "RPBE": 1.46, "range": "0.85 eV, 44% of their mean size (0.42 eV without RPBE)", "signs": "agree"}, "in_rev-vdW-DF2": {"bonded": "it lies clear of the slab", "bonded_on_the_clean_face": "I to 1 Co; Si to 1 Co and 1 Si; H to 1 Co; I to 1 Co and 1 Si", "bonds_to_the_slab_Å": "none, and the nearest contact is 4.07 Å", "own_bonds_Å": {"I1–Si2": 2.46, "Si2–H3": 1.48, "Si2–H4": 1.49, "Si2–I5": 2.46}, "bader_charge_e": -0.01, "bader_charges_e": {"I1": -0.51, "Si2": 2.27, "H3": -0.63, "H4": -0.63, "I5": -0.51}, "work_function_eV": {"the_layer_alone": 5.25, "with_it": 5.42}, "wavenumbers_cm-1": "7 16 20 24 34 80 96 306 372 505 652 748 863 2171 2202", "to_the_nearest_spectators_Å": ["Si2–I(l) 3.85", "Si2–I(l) 3.88", "I5–I(l) 4.12"], "structure_Å": "I1 0.00 0.00 6.01; Si2 -2.03 -0.80 4.87; H3 -1.67 -1.15 3.48; H4 -3.06 0.27 4.97; I5 -2.95 -2.81 5.95; I(l) -4.90 -1.14 2.33; I(l) -1.65 2.12 2.35; I(l) -1.71 -4.30 2.32"}, "notes": ["SiH2I2* is bound differently on the clean face (I to 1 Co; Si to 1 Co and 1 Si; H to 1 Co; I to 1 Co and 1 Si), so the two faces' values are of unlike states."], "doubts": ["Some of these results are doubtful; see the notes after them."], "notes_on_the_results": {"doubts": ["On PET-MAD 9 of 56 starts of SiH2I2* broke up, so it may split where it reaches the slab, as most of those starts put it in a ready hole in the layer. Its state is only the lowest that stayed whole.", "In rev-vdW-DF2 1 of 4 starts of SiH2I2* on the clean face didn't stay as they were. The lowest of those became SiHI2* + H*, 0.06 eV below the given state, which may be short-lived.", "On PET-MAD 35 of 112 starts of SiH2I2* on the clean face broke up, so it may split as it lands. Its state is only the lowest that stayed whole."]}, "run_times": ["a search for a fragment's layers with the learned potential PET-MAD (108 atoms): 1,968 s on 16 vCPUs (AMD EPYC).", "anneals by molecular dynamics, and relaxations with a learned potential, and not DFT (102 atoms): 133 s on one shared H100.", "relaxations with a learned potential, and not DFT, 2 runs (102 to 107 atoms): 1 to 2 s each on one shared H100.", "rev-vdW-DF2 relaxation of a slab in our DFT code, 10 runs (102 to 107 atoms): 78 to 351 s each on 16 vCPUs (AMD EPYC, Intel Xeon).", "rev-vdW-DF2 single point on a slab in our DFT code, with a search for lower electronic states, 7 runs (102 to 107 atoms): 55 to 925 s each on 16 vCPUs (AMD EPYC, Intel Xeon).", "a search for a fragment's poses with the learned potential PET-MAD (101 atoms): 1,307 s on 16 vCPUs (AMD EPYC).", "a search for a fragment's poses among spectators with the learned potential PET-MAD (107 atoms): 1,231 s on 16 vCPUs (Intel Xeon).", "r²SCAN+rVV10 single point on a slab in our DFT code, with a search for lower electronic states, 4 runs (102 to 107 atoms): 188 to 347 s each on 16 vCPUs (AMD EPYC, Intel Xeon).", "optB88-vdW single point on a slab in our DFT code, with a search for lower electronic states, 4 runs (102 to 107 atoms): 50 to 116 s each on 16 vCPUs (AMD EPYC, Intel Xeon).", "RPBE single point on a slab in our DFT code, with a search for lower electronic states, 4 runs (102 to 107 atoms): 39 to 104 s each on 16 vCPUs (AMD EPYC, Intel Xeon).", "rev-vdW-DF2 force constants of an adsorbate by finite differences in our DFT code (107 atoms): 887 s on 16 vCPUs (Intel Xeon).", "rev-vdW-DF2 relaxation with a molecule's height held in our DFT code, with the learned potential PET-MAD choosing the steps (107 atoms): 389 s on 16 vCPUs (Intel Xeon)."]}